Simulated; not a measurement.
{"formula": "Cr2Al", "space_group": "I4/mmm", "property": "magnetic ordering temperature, exchange couplings and magnons", "method": {"name": "r²SCAN linear response, with a classical Monte Carlo", "program": "The DFT code and UppASD 6.0.2"}, "notes": ["The spins are turned slightly, with all the electrons free to relax, and the energy is mapped on E = −Σ J e·e over pairs of unit vectors, so a positive J favours parallel spins.", "The Curie–Weiss temperature is much rougher than an ordering temperature, and can have the wrong sign where couplings compete.", "A coupling's neighbours are the number of such pairs that an atom of its first site has, on average.", "The remaining notes are on the crystal's structure and ground state.", "r²SCAN can give a metal moments that are too large, or that the real one lacks, and can choose the wrong order."], "caution": "Some of these results are doubtful; see the notes after them.", "structure": {"cell": {"a": 3.01, "c": 8.852}, "sites": [["Cr", "4e", 0, 0, 0.3253], ["Al", "2a", 0, 0, 0]], "relaxed_in": "r²SCAN", "starting_structure": "a calculated one from the Materials Project"}, "values": {"neel_temperature_K": 2290, "mean_field_temperature_K": 3280, "curie_weiss_temperature_K": -2590, "model_keeps_the_order": true, "magnon_bandwidth_meV": 721, "fastest_magnon_speed_km_per_s": 160, "mean_spins_with_what_they_induce_μB": {"Cr": 2.43}, "chief_couplings": [{"pair": "Cr–Cr", "distance_Å": 2.51, "neighbours": 4, "spins": "opposed", "J_meV": -180.8}, {"pair": "Cr–Cr", "distance_Å": 3.01, "neighbours": 4, "spins": "parallel", "J_meV": -8.4}, {"pair": "Cr–Cr", "distance_Å": 3.09, "neighbours": 1, "spins": "parallel", "J_meV": 9.0}, {"pair": "Cr–Cr", "distance_Å": 4.26, "neighbours": 4, "spins": "parallel", "J_meV": 5.3}, {"pair": "Cr–Cr", "distance_Å": 4.32, "neighbours": 4, "spins": "parallel", "J_meV": 19.7}, {"pair": "Cr–Cr", "distance_Å": 4.91, "neighbours": 8, "spins": "opposed", "J_meV": -7.5}, {"pair": "Cr–Cr", "distance_Å": 6.02, "neighbours": 4, "spins": "parallel", "J_meV": 9.5}]}, "measured": ["The measured magnetic order is antiferromagnetic, with nearest Cr moments antiparallel, but parallel across Al planes, at 298 K, by neutron diffraction, on a powder (Zhao et al., arXiv:2201.07356, 2022).", "The measured Néel temperature is 634 K, by magnetometry and calorimetry, on single crystals (Zhao et al., arXiv:2201.07356, 2022).", "A real order can be non-collinear, or repeat over a longer distance than any of the few arrangements that are calculated.", "Measured: Néel temperature 598 K."], "ground_state": {"method": "r²SCAN", "program": "dft", "energy_above_hull_meV_per_atom": null, "magnetic_order": "antiferromagnetic"}, "notes_on_the_results": {"notes": ["The state that began with all its spins parallel has lost its moments, and lies 279 meV per spin above this order in r²SCAN, which is far less than parallel spins do in the model. So its spins don't follow the model, and none of these values can be relied on.", "Its ordering temperature is far above any that has been measured, so it is probably much too high.", "In this calculation it is a metal.", "All of one atom's couplings add up to: Cr +848 meV. In such a sum each counts as positive where it favours this order. The model fades them out between 12 and 24 Å, and each sum is of the faded ones, though the chief couplings are given whole. In the model, parallel spins lie 759 meV per spin above this order, with the structure held.", "In the model this order is stable against every small turn, so no spiral, canting or other order lies lower.", "The magnons are from linear spin-wave theory without anisotropy. The higher magnons would be broadened by the electrons' spin flips.", "The response is on a k-mesh of 1,024 points, with a smearing of 0.1 eV.", "A metal's distant couplings converge slowly. In our test on 142 metals of up to 16 atoms, by the force theorem, a k-mesh 1.5 times as fine, with the couplings faded out by 36 Å, changed the mean-field temperature by a median 1%. It changed those stiffnesses and magnon speeds that we would give as values by a median 3%, and one in ten by over 14%, and it reversed the order's stability against small turns in 9 of the metals.", "The remaining notes are on the crystal's structure and ground state.", "The energy above the hull isn't given, since it didn't pass our checks."]}, "run_times": {"this_property": ["r²SCAN single point (6 atoms, 243 k-points, spin-polarised, light settings): 5 s on 4 vCPUs (AMD EPYC).", "r²SCAN single point with exchange couplings (6 atoms, 1,024 k-points, spin-polarised): 6.4 min on 4 vCPUs (Intel Xeon).", "UppASD, classical Heisenberg Monte Carlo temperature scan with the model's ground state and spin waves (4 spins and 5,796 couplings per cell, supercells of some thousands of spins): 9.8 min on 4 vCPUs (AMD EPYC).", "Together these used 65 vCPU-minutes."]}}